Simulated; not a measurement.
{"formula": "Sr2Ge3O8", "space_group": "C2/m", "property": "point defect", "of": {"defect": "As on Ge's site", "site": ["Ge", "2a", 0, 0, 0]}, "method": {"name": "HSE06 supercell at one k-point, with the atoms held where r²SCAN left them after a search in PBEsol, and corrected for its size", "program": "VASP 6.6.1, with our DFT code for the band gap and the permittivities, and pydefect 0.10.1 for the correction"}, "notes": ["Charges from +1 to −1 were calculated, in a supercell of 78 atoms whose images lie 9.9 Å apart. There, at one mean-value k-point, away from Γ, VASP relaxed twelve defect structures with PBEsol, and then, with r²SCAN, the best at each charge that the defect held. A relaxation stops, often at its first step in the second functional, once it is predicted to gain under 4 meV more in the first or 8 meV in the second, and that gain is counted. One that runs out of steps may have up to 50 meV left. The size correction (after Kumagai and Oba) uses a static permittivity of 8.1 to 15.4 by axis. Of two sites it is on the one that is lowest at a charge of +1, by 0.18 eV in PBEsol. Its other charges were started only there, and on another site its levels may differ.", "Only the nearest neighbours are listed, so longer bonds may be left out.", "The remaining notes are on the crystal's structure and ground state.", "The gap in r²SCAN is typically 20 to 30% too narrow, by our tests."], "caution": "Some of these results are doubtful; see the notes after them.", "structure": {"cell": {"a": 11.768, "b": 5.973, "c": 4.969, "beta": 109.83}, "sites": [["Sr", "4i", 0.2778, 0, 0.8312], ["Ge", "2a", 0, 0, 0], ["Ge", "4h", 0, 0.2639, 0.5], ["O", "4i", 0.0936, 0, 0.3969], ["O", "4i", 0.3983, 0, 0.5256], ["O", "8j", 0.0904, 0.218, 0.8828]], "relaxed_in": "r²SCAN", "starting_structure": "a calculated one from the Alexandria database"}, "values": {"host_band_gap_eV": 4.67, "stable_charges": null, "transition_levels": [{"charges": "+1/-1", "above_valence_band_eV": null, "below_conduction_band_eV": null}]}, "ground_state": {"method": "r²SCAN", "program": "our DFT code", "energy_above_hull_meV_per_atom": 51, "magnetic_order": "none"}, "notes_on_the_results": {"notes": ["VASP then ran HSE06 on three of the defect's structures and on the perfect cell, with the atoms held. Those are the states that were stable in r²SCAN or might become so, and the hybrid hasn't tested any other charge. The valence-band top is the perfect cell's highest level, moved by r²SCAN's step from its k-point to the true top, and the gap of 4.7 eV is HSE06's by our DFT code.", "As the Fermi level rises through the gap, the defect's charge seems to go from +1 to −1. (+1/−1) isn't settled: at a charge of 0, the study in r²SCAN, with self-interaction taken out, traps its electron, and the hybrid binds it less than that study does, and by under 0.6 eV if at all, on a structure from that study. Whatever that state's energy, the charges +1 and −1 cross 4.34 eV above the valence-band top and 0.33 eV below the conduction-band bottom, so the donor level is at least that deep. The charge of −1 may not be stable at all, since the state at a charge of 0 may lie lower.", "Counting from the valence-band top, the study from r²SCAN's energies, in the same gap, has (+1/0) at 4.05 eV; (0/−1) unsettled at 4.60 eV. That study's energy at a charge of 0 isn't plain r²SCAN's, whose self-interaction tends to spread a carrier. The trapped electron's energy is taken from its orbital, as calculated in the same structure without that carrier. Not all of that study's levels are settled.", "At a charge of +1, it has 6 O at 1.83 to 1.86 Å, where Ge had 6 O at 1.90 Å. At a charge of −1, it has 6 O at 2.01 to 2.23 Å, where Ge had 6 O at 1.90 Å.", "With self-interaction taken out, the study in r²SCAN traps an electron 0.61 eV from the conduction-band bottom, at a charge of 0. Methods can differ by half an eV or more on such a carrier, even on one structure.", "These further numbers aren't settled. A state at a charge of 0 isn't counted, since a carrier is bound less than in r²SCAN with its self-interaction taken out. If it is counted, then by HSE06's own states, at +1, 0 and −1, (+1/0) lies 0.06 eV inside the conduction band.", "HSE06 often makes so wide a gap too narrow, by a few tenths of an eV or, in the widest, by over 2 eV, so levels may lie further from one edge or both than is given, and one just inside the true gap may be missed."], "on_the_method": {"known_error": "Twenty donors' levels were 0.13 eV from measured ones on average, but the eight deeper than 0.1 eV were 0.3 off and the worst 1.2."}}, "run_times": {"this_property": ["Our DFT code, r²SCAN single point (13 atoms, 60 k-points): 10 s on 4 vCPUs (Intel Xeon).", "Our DFT code, HSE06 single point with band energies (13 atoms, 32 k-points, bands at 2 k-points): 39 s on 16 vCPUs (Intel Xeon).", "Our DFT code, r²SCAN single point with band energies (13 atoms, 135 k-points, bands at 4 k-points): 15 s on 4 vCPUs (Intel Xeon).", "Our DFT code, r²SCAN DFPT Γ-point phonons, permittivity and Born charges with their ground state (13 atoms, 60 k-points, further k-points of its own for the field's response): 25 s on 16 vCPUs (AMD EPYC).", "pydefect, finite-size charge corrections, 19 runs: 2 s each on 4 vCPUs (Intel Xeon), summing to 38 s.", "Its runs, timed or not, include those on the perfect crystal, and the semilocal search for the defect's structures."]}}